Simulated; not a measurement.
{"series": "Guests making the same hops into vacancies of amorphous Ta₅₀C₂₅N₂₅, in which only the guest changes", "guest": "In", "host": "amorphous Ta₅₀C₂₅N₂₅", "what": "One In atom on a site of Ta, hopping into a vacancy of that site's element beside it. A real glass needn't diffuse by vacancies, which can close up, above all when it's warm.", "method": "Plane-wave PAW DFT in our DFT code, in neutral cells at the host's own lattice, with a Gaussian smearing of 0.1 eV and no vibrational terms. r²SCAN relaxed the atoms to about 0.025 eV/Å, and ran climbing-image elastic bands to 0.06, at the one k-point (¼, ¼, ¼) and without the program's default test that a top has only one unstable direction. Its energies are single points with a search for lower electronic states, on a shifted 2×2×2 mesh, with a smooth cutoff centred on 510 eV, and are extrapolated to no smearing. PBEsol and RPBE have the same structures, scaled to the host's volume in that functional, with no relaxation or search of their own, so a very low barrier can come out negative. They start from r²SCAN's state, or for a foreign guest from V to Ni afresh, with a moment on it.", "search": "The learned potential PET-MAD-S 1.6 tried 24 random vacancies, each with up to three of its nearest like atoms. 22 stayed open at both ends of a hop with a barrier, and each took its easiest such hop. r²SCAN ran 12 of them for the host's own atom, and these are among those that it confirmed. So they aren't a fair sample of all its sites, and probably favour that atom over a guest. A guest starts from that atom's band. The potential also relaxed three bowed paths for it, and r²SCAN ran the lowest that went another way, if that was about as low. Other neighbours' hops, and the vacancy's way back round the guest, weren't tried.", "definitions": "The substitution energy is that of exchanging a host atom for the guest, with both elements as reservoirs. It and the binding count from any lower state to which the host relaxed once its atom was put back (host_settled_by_eV). A vacancy's formation energy is against its own element too. The binding is positive where the guest makes the vacancy cheaper to form. The barrier is the path's top over its start. The activation over the host's own atom is the guest's barrier, less that atom's on the same hop and less the binding. An element's reference is its crystal, relaxed in each functional: body-centred tetragonal In; body-centred cubic Ta. A rate is (kT/h) exp(−barrier/kT), with that prefactor assumed, for a guest that is already at the start. It ignores the hop back, and so is no rate of diffusion. Neighbours lie within 0.45 Å of the sum of the two covalent radii. Charges and volumes are Bader's, and are null where the program warned of unstable basins at or beside the guest, and for Be, whose charges proved erratic. Moments are Hirshfeld's, and in a host that is otherwise no magnet a small one on the cell alone may be an artefact. atoms_near lists those within 3.6 Å of the guest, by their x, y and z from it in Å. band is at the one k-point, and gives each image's distance of the guest from its start in Å, and its energy in eV. Of the other bands, an unfinished one was usually stopped as too high, so its top is no saddle, and one to no well ends under 0.05 eV below its top. band's_warnings are the program's own codes. estimated_change_at_a_relaxed_volume_eV comes from the pressures and the bulk modulus, and isn't included in any value.", "lab_check": "This sort of host hasn't been checked. In metallic glasses, changes between guests in the main method's mean activation over the host's own atom missed those in measured activation energies of diffusion by 105% of their size.", "known_errors": "Sites differ, and one guest's barriers in one host scatter by a median 60% of their mean. A missed path leaves a barrier too high. Twice as many bowed paths from another seed moved 48 barriers by a mean of 0.000 eV (0.0% of their mean size). Going from the one k-point to the mesh moved 1309 barriers of voids and vacancies by a mean of 0.05 eV (5% of their mean size), and a 3×3×3 mesh then moved 16 voids' barriers by a mean of 0.02 eV (1% of their mean size). VASP's r²SCAN, on the same structures, differed from 23 barriers by a mean of 0.005 eV (0.5% of their mean size). The test of a top's order left 13 voids' barriers unchanged, 12 of them in metallic glasses. Three more, in trial cells of nitrides, gave no comparison, as the repeat found a lower start. No larger cell was tried.", "the_host": {"cells": "3 periodic cells with no surface, chosen from four or five for a low energy and no strong Bragg peak, though so small a cell can be partly ordered or demixed. Learned potentials quenched them from the melt (NEP89, under 1 GPa, at about 800 K/ps; PET-MAD-S 1.6 at about 400 K/ps), with springs to keep hot anions from pairing. The learned PET-MAD-S 1.6 annealed each briefly and kept whichever of 370 or more local disturbances, swaps of unlike atoms among them, lowered it, and r²SCAN relaxed it to about zero stress. Such a glass can still settle further, and a deposited film can be more porous, less pure or crystalline.", "atoms_in_a_cell": {"C": 28, "N": 28, "Ta": 56}, "in_r²SCAN_without_spin": {"density_g_cm3": 13.26, "one_cell's_rough_bulk_modulus_GPa": 240, "states_at_the_Fermi_level_per_eV_and_atom": 0.29, "mean_Bader_charges_e": {"C": -1.75, "N": -1.7, "Ta": 1.73}}}, "over_the_hops": {"on_Ta_sites": {"substitution_energy_eV": {"count": 4, "mean": {"r²SCAN": 3.15, "PBEsol": 3.27, "RPBE": 3.21}, "r²SCAN's_range": [2.57, 3.89], "r²SCAN's_standard_error": 0.34, "methods'_agreement_beyond_0.05_eV": {"on_each_member's_sign": {"agree": 4, "disagree": 0}, "on_each_pair's_order": {"agree": 5, "disagree": 0, "too_close_to_tell": 1}}}, "binding_to_the_vacancy_eV": {"count": 1, "mean": {"r²SCAN": 0.66, "PBEsol": 0.62, "RPBE": 0.6}, "methods'_agreement_beyond_0.05_eV": {"on_each_member's_sign": {"agree": 1, "disagree": 0}}}, "barrier_eV": {"count": 1, "mean": {"r²SCAN": 0.17, "PBEsol": 0.19, "RPBE": 0.06}, "methods'_agreement_beyond_0.05_eV": {"on_each_member's_sign": {"agree": 1, "disagree": 0}}}, "activation_over_the_host's_own_atom_eV": {"count": 1, "mean": {"r²SCAN": -2.24, "PBEsol": -2.21, "RPBE": -2.15}, "methods'_agreement_beyond_0.05_eV": {"on_each_member's_sign": {"agree": 1, "disagree": 0}}}}}, "hops": [{"hop": 1, "cell": 1, "between_sites_of": "Ta", "no_barrier": "From both sites the guest relaxed to within 1 Å of one place, so it makes no hop between them.", "no_binding": "The guest's places with and without the vacancy are 1.8 Å apart, so the difference between two sites would count as binding.", "doubts": ["At the start, the guest lies over 1 Å from its place in the hop of the host's own atom."], "substitution_energy_eV": {"r²SCAN": 2.57, "PBEsol": 2.71, "RPBE": 2.71}, "barrier_of_the_host's_own_atom_eV": {"r²SCAN": 1.54, "PBEsol": 1.58, "RPBE": 1.54}, "vacancy's_formation_energy_with_no_guest_eV": {"r²SCAN": 2.7, "PBEsol": 3.16, "RPBE": 2.43}, "in_r²SCAN": {"with_no_vacancy": {"distance_from_the_site_Å": 0.4, "neighbours": {"C": {"count": 3, "shortest_Å": 2.22, "mean_Å": 2.34}, "Ta": {"count": 10, "shortest_Å": 2.75, "mean_Å": 3.13}}, "charge_e": 0.34, "volume_Å³": 17.3, "moment_μB": 0.0}, "at_the_start": {"neighbours": {"C": {"count": 2, "shortest_Å": 2.3, "mean_Å": 2.33}, "N": {"count": 1, "shortest_Å": 2.33, "mean_Å": 2.33}, "Ta": {"count": 5, "shortest_Å": 3.04, "mean_Å": 3.17}}, "charge_e": 0.88, "volume_Å³": 18.4, "moment_μB": 0.0, "atoms_near": "C -1.14 1.75 0.97; N 1.86 -0.64 -1.26; C -1.62 -1.33 -1.08; C -0.42 1.67 -2.06; Ta -0.21 0.54 2.98; Ta -1.79 0.28 -2.45; Ta -1.03 -2.94 0.03; Ta 2.34 -2.15 0.00; N 1.90 2.56 -0.03; N 0.83 -3.16 0.96; Ta 0.48 3.20 1.22"}}}, {"hop": 2, "cell": 2, "between_sites_of": "Ta", "no_barrier": "From both sites the guest relaxed to within 1 Å of one place, so it makes no hop between them.", "no_binding": "The guest's places with and without the vacancy are 2.8 Å apart, so the difference between two sites would count as binding.", "doubts": ["At the start, the guest lies over 1 Å from its place in the hop of the host's own atom."], "substitution_energy_eV": {"r²SCAN": 2.57, "PBEsol": 2.71, "RPBE": 2.56}, "barrier_of_the_host's_own_atom_eV": {"r²SCAN": 1.11, "PBEsol": 1.12, "RPBE": 0.91}, "vacancy's_formation_energy_with_no_guest_eV": {"r²SCAN": 2.4, "PBEsol": 2.93, "RPBE": 2.15}, "in_r²SCAN": {"with_no_vacancy": {"distance_from_the_site_Å": 0.3, "neighbours": {"C": {"count": 1, "shortest_Å": 2.52, "mean_Å": 2.52}, "N": {"count": 2, "shortest_Å": 2.41, "mean_Å": 2.44}, "Ta": {"count": 7, "shortest_Å": 2.73, "mean_Å": 3.05}}, "charge_e": 0.48, "volume_Å³": 17.1, "moment_μB": 0.0}, "at_the_start": {"neighbours": {"C": {"count": 2, "shortest_Å": 2.36, "mean_Å": 2.45}, "Ta": {"count": 7, "shortest_Å": 3.09, "mean_Å": 3.2}}, "charge_e": 0.7, "volume_Å³": 18.9, "moment_μB": 0.0, "atoms_near": "C 1.15 -0.51 -2.00; C -2.00 0.59 1.45; C 0.88 -2.63 0.52; N 2.17 1.95 0.48; C -2.25 0.61 -1.86; Ta -0.96 -0.50 2.90; Ta 1.15 1.69 2.33; Ta 1.78 -1.45 2.12; Ta 0.45 3.12 -0.06; C -1.50 1.78 -2.17; Ta -2.43 2.10 -0.09; Ta 0.55 1.31 -3.04; Ta 2.44 -2.14 -0.90; C -1.42 -2.34 -1.97"}}}, {"hop": 3, "cell": 2, "between_sites_of": "Ta", "no_barrier": "From both sites the guest relaxed to within 1 Å of one place, so it makes no hop between them.", "no_binding": "The guest's places with and without the vacancy are 2.2 Å apart, so the difference between two sites would count as binding.", "doubts": ["At the start, the guest lies over 1 Å from its place in the hop of the host's own atom."], "substitution_energy_eV": {"r²SCAN": 3.6, "PBEsol": 3.68, "RPBE": 3.69}, "barrier_of_the_host's_own_atom_eV": {"r²SCAN": 0.99, "PBEsol": 0.83, "RPBE": 0.94}, "vacancy's_formation_energy_with_no_guest_eV": {"r²SCAN": 2.45, "PBEsol": 3.0, "RPBE": 2.22}, "in_r²SCAN": {"with_no_vacancy": {"distance_from_the_site_Å": 0.5, "neighbours": {"C": {"count": 3, "shortest_Å": 2.17, "mean_Å": 2.4}, "N": {"count": 1, "shortest_Å": 2.24, "mean_Å": 2.24}, "Ta": {"count": 9, "shortest_Å": 2.88, "mean_Å": 3.02}}, "charge_e": 0.73, "volume_Å³": 15.2, "moment_μB": 0.0}, "at_the_start": {"neighbours": {"C": {"count": 2, "shortest_Å": 2.2, "mean_Å": 2.29}, "N": {"count": 1, "shortest_Å": 2.31, "mean_Å": 2.31}, "Ta": {"count": 6, "shortest_Å": 2.84, "mean_Å": 3.13}}, "charge_e": 0.98, "volume_Å³": 15.5, "moment_μB": 0.0}}}, {"hop": 4, "cell": 3, "between_sites_of": "Ta", "barrier_eV": {"r²SCAN": 0.17, "PBEsol": 0.19, "RPBE": 0.06}, "end_over_start_eV": {"r²SCAN": -0.44, "PBEsol": -0.53, "RPBE": -0.61}, "substitution_energy_eV": {"r²SCAN": 3.89, "PBEsol": 3.97, "RPBE": 3.87}, "binding_to_the_vacancy_eV": {"r²SCAN": 0.66, "PBEsol": 0.62, "RPBE": 0.6}, "activation_over_the_host's_own_atom_eV": {"r²SCAN": -2.24, "PBEsol": -2.21, "RPBE": -2.15}, "barrier_of_the_host's_own_atom_eV": {"r²SCAN": 1.76, "PBEsol": 1.78, "RPBE": 1.61}, "vacancy's_formation_energy_with_no_guest_eV": {"PBEsol": 3.62, "RPBE": 2.88}, "log10_of_the_hop's_rate_per_s": {"100 °C": {"r²SCAN": 10.6, "PBEsol": 10.3, "RPBE": 12.1, "spread": 1.8}, "400 °C": {"r²SCAN": 11.9, "PBEsol": 11.7, "RPBE": 12.7, "spread": 1.0}}, "in_r²SCAN": {"with_no_vacancy": {"distance_from_the_site_Å": 0.4, "neighbours": {"N": {"count": 4, "shortest_Å": 2.15, "mean_Å": 2.21}, "Ta": {"count": 6, "shortest_Å": 2.84, "mean_Å": 2.96}}, "charge_e": 1.14, "volume_Å³": 14.3, "moment_μB": 0.0}, "at_the_start": {"neighbours": {"C": {"count": 1, "shortest_Å": 2.26, "mean_Å": 2.26}, "N": {"count": 3, "shortest_Å": 2.08, "mean_Å": 2.18}, "Ta": {"count": 6, "shortest_Å": 2.76, "mean_Å": 3.25}}, "charge_e": 1.47, "volume_Å³": 14.1, "moment_μB": 0.0, "atoms_near": "N 1.74 -0.59 0.97; N -1.14 -1.77 0.20; C -1.37 1.23 1.31; N -0.45 1.56 -1.70; N 1.21 -1.52 -1.76; Ta -0.49 2.72 0.15; Ta 3.09 -0.41 -0.57; N -2.03 -1.13 -2.21; Ta -0.52 -2.77 -1.54; Ta -3.07 -1.36 -0.20; Ta 1.59 2.22 -2.18; Ta 1.73 -2.50 1.74"}, "at_the_top": {"neighbours": {"C": {"count": 1, "shortest_Å": 2.05, "mean_Å": 2.05}, "N": {"count": 2, "shortest_Å": 2.0, "mean_Å": 2.07}, "Ta": {"count": 7, "shortest_Å": 2.81, "mean_Å": 3.35}}, "charge_e": 1.3, "volume_Å³": 16.0, "moment_μB": 0.0, "atoms_near": "N 1.85 -0.75 0.10; C -1.58 1.22 0.48; N -1.11 -1.74 -0.61; Ta -0.54 2.63 -0.80; N -0.50 1.58 -2.59; C 1.46 -1.31 2.60; Ta 2.84 0.12 1.64; Ta 1.75 -2.66 0.91; N 1.35 -1.65 -2.61; Ta 3.07 -0.55 -1.51; Ta -3.04 -1.33 -1.05; N -1.76 -1.98 2.35; Ta -1.50 2.31 2.23; Ta -1.34 -3.20 0.74; Ta -0.44 -2.72 -2.31"}, "moving_most_across_the_top": "the guest", "at_the_end": {"neighbours": {"C": {"count": 2, "shortest_Å": 2.17, "mean_Å": 2.34}, "N": {"count": 1, "shortest_Å": 2.15, "mean_Å": 2.15}, "Ta": {"count": 8, "shortest_Å": 2.84, "mean_Å": 3.16}}, "charge_e": 0.82, "volume_Å³": 16.3, "moment_μB": 0.0}, "jump_Å": 2.11, "neighbours_left_behind": 6, "other_atoms_that_moved_over_1_Å": [], "band": [[0.0, 0.0], [0.2, 0.06], [0.9, 0.18], [1.5, -0.03], [2.0, -0.43], [2.1, -0.5], [2.1, -0.52]], "moved_with_spin": false, "rise_in_the_cell's_pressure_from_start_to_top_GPa": 0.73, "estimated_change_at_a_relaxed_volume_eV": {"barrier": -0.03}}}], "run_times": ["r²SCAN relaxations and elastic bands in our DFT code, for a hop into a vacancy, 4 runs (111 atoms): 32 to 45 s each on one H200.", "searches for lower electronic states, and single points in r²SCAN, PBEsol and RPBE, in our DFT code, 6 runs (111 to 112 atoms): 37 to 116 s each on one H200.", "a search for paths on the learned potential PET-MAD-S 1.6, 4 runs (111 atoms): 62 to 681 s each on 4 vCPUs (AMD EPYC).", "r²SCAN relaxations and elastic bands in our DFT code, for a hop into a vacancy, 4 runs (111 atoms): 19 to 47 s each on one H100.", "searches for lower electronic states, and single points in r²SCAN, PBEsol and RPBE, in our DFT code, 9 runs (111 to 112 atoms): 37 to 130 s each on one H100.", "r²SCAN relaxations in our DFT code, of a guest on the host's site, 4 runs (112 atoms): 209 to 1,013 s each on 8 vCPUs (AMD EPYC, Intel Xeon).", "r²SCAN relaxation of an element's crystal in our DFT code, 2 runs (1 atoms): 11 to 19 s each on 8 vCPUs (AMD EPYC).", "PBEsol relaxation of an element's crystal in our DFT code, 2 runs (1 atoms): 8 to 16 s each on 8 vCPUs (AMD EPYC).", "RPBE relaxation of an element's crystal in our DFT code, 2 runs (1 atoms): 9 to 20 s each on 8 vCPUs (AMD EPYC)."]}